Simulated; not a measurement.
{"formula": "Ce2Si7", "space_group": "Cmmm", "property": "Bader charges", "method": {"name": "r²SCAN, with Bader's analysis of the density", "program": "our DFT code", "known_error": "In our tests on over 100 crystals, our DFT code's and VASP's mean charges of an element differed by 0.01 e in the median, and by about 0.3 e at most, in perchlorates, where our DFT code's match a calculation with all the electrons."}, "notes": ["Sites are numbered by element in the order of the structure's list, and are given only where an element's atoms differ by 0.05 e or more.", "A Bader charge is not an oxidation state: in a salt it's usually smaller, and in an alloy it also counts how the atoms share the space.", "Our own script averages the atoms' charges, and gives any maximum of the density on a bond between two like atoms of a non-metal or metalloid to those atoms.", "Electrons between the atoms, as in an electride, count as an atom's unless the density has a maximum there.", "The remaining notes are on the crystal's structure and ground state.", "r²SCAN leaves the 4f electron of trivalent Ce at the Fermi level, which can make an insulator a metal. A partly filled 4f shell has several states in r²SCAN, and a calculation can end in one that is up to 0.1 eV per atom above the lowest."], "structure": {"cell": {"a": 7.061, "b": 9.903, "c": 4.445}, "sites": [["Ce", "4i", 0, 0.2951, 0], ["Si", "2c", 0.5, 0, 0.5], ["Si", "4g", 0.1796, 0, 0], ["Si", "8q", 0.1909, 0.1312, 0.5]], "relaxed_in": "r²SCAN", "starting_structure": "a calculated one from the Materials Project"}, "values": {"mean_charges_e": {"Ce": 1.35, "Si": -0.39}, "charges_of_unlike_sites_e": {"Si1": -0.52, "Si2": -0.23, "Si3": -0.43}, "mean_basin_volumes_Å3": {"Ce": 18.9, "Si": 16.8}}, "ground_state": {"method": "r²SCAN", "program": "our DFT code", "energy_above_hull_meV_per_atom": 150, "magnetic_order": "none"}, "run_times": {"this_property": ["Our DFT code, r²SCAN single point with Bader charges (9 atoms, 576 k-points): 46 s on 4 vCPUs (AMD EPYC)."]}}